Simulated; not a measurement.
{"formula": "BaSr4Ti5O15", "space_group": "P4/mmm", "property": "point defect", "of": {"defect": "Ti vacancy", "site": ["Ti", "2h", 0.5, 0.5, 0.1033]}, "method": {"name": "r²SCAN supercell at one k-point, searched from several starting structures in PBEsol, corrected for its size, and set against HSE06's band edges", "program": "VASP 6.6.1, with our DFT code for the band edges and the permittivity, and pydefect 0.10.1 for the correction"}, "notes": ["At a charge of −2 or above, the vacancy's holes can bond the anions around it in many ways. So further starting structures brought those anions together, or moved one towards the empty site. The most promising new structures, if any, were also relaxed in r²SCAN, and count where it finds them clearly lower. A still lower one isn't ruled out.", "Only the nearest neighbours are listed, so longer bonds may be left out.", "The remaining notes are on the crystal's structure and ground state.", "The gap in r²SCAN is typically 20 to 30% too narrow, by our tests."], "caution": "Some of these results are doubtful; see the notes after them.", "structure": {"cell": {"a": 3.925, "c": 19.623}, "sites": [["Ba", "1a", 0, 0, 0], ["Sr", "2g", 0, 0, 0.2023], ["Sr", "2g", 0, 0, 0.4007], ["Ti", "1d", 0.5, 0.5, 0.5], ["Ti", "2h", 0.5, 0.5, 0.1033], ["Ti", "2h", 0.5, 0.5, 0.3015], ["O", "1c", 0.5, 0.5, 0], ["O", "2e", 0, 0.5, 0.5], ["O", "2h", 0.5, 0.5, 0.2022], ["O", "2h", 0.5, 0.5, 0.4007], ["O", "4i", 0, 0.5, 0.1046], ["O", "4i", 0, 0.5, 0.3015]], "relaxed_in": "r²SCAN", "starting_structure": "a calculated one from the Materials Project"}, "values": {"stable_charges": null, "transition_levels": null, "formation_energy_with_fermi_level_at_valence_band_top_eV": null, "formation_energy_with_fermi_level_in_mid_gap_eV": null}, "ground_state": {"method": "r²SCAN", "program": "our DFT code", "energy_above_hull_meV_per_atom": 3, "magnetic_order": "none"}, "notes_on_the_results": {"notes": ["By its imaginary polar vibration the perfect crystal would distort at 0 K, and these numbers are for the undistorted form.", "Charges from +2 to −4 were calculated, in a supercell of 125 atoms whose images lie 8.8 Å apart. There, at one mean-value k-point, away from Γ, VASP relaxed 53 defect structures with PBEsol, and then, with r²SCAN, the best at each charge that the defect held. A relaxation stops, often at its first step in the second functional, once it is predicted to gain under 4 meV more in the first or 8 meV in the second, and that gain is counted. One that runs out of steps may have up to 50 meV left. The size correction (after Kumagai and Oba) uses a static permittivity taken as over 200. In our DFT code's perturbation theory with r²SCAN a polar vibration is imaginary, at 126i cm⁻¹, so the crystal has no static permittivity of its own, and that vibration is taken as real and very soft. Of three sites it is on the one that is lowest at a charge of −4, by 0.40 and 0.45 eV in PBEsol. Its other charges were started only there, and on another site its levels may differ.", "The band edges are HSE06's, by our DFT code, 3.3 eV apart. Aligned by the mean electrostatic potential, HSE06's valence-band top lies 0.70 eV below r²SCAN's, and its conduction-band bottom 0.39 eV above r²SCAN's, whose gap is 2.21 eV with the supercell's settings. Unless it is said below, a deep level stays put while those edges move, so its depth changes by that edge's shift.", "The defect's levels aren't settled, since the perfect crystal itself gains by the distortion that the defect sets off.", "What follows is what came out all the same, and none of it is settled. Started from the distortion around one of the defect's states, the perfect supercell falls by 0.14 eV in PBEsol, and each state's energy may hold a gain of that kind. As the Fermi level rises through the gap, the defect's charge goes from +2 to +1, then 0, then −4. (+2/+1) lies 0.53 eV above the valence-band top and 2.76 eV below the conduction-band bottom. (+1/0) lies 1.06 eV above the valence-band top and 2.23 eV below the conduction-band bottom. (0/−4) lies 1.20 eV above the valence-band top and 2.09 eV below the conduction-band bottom. It takes more than one electron at once (negative U), and there the charge −1 lies 0.17 eV higher, −2 lies 0.62 eV higher and −3 lies 0.27 eV higher with its hole self-trapped (and its self-interaction taken out).", "At a charge of −4, its 6 nearest O (at first 1.94 to 2.03 Å away) move about 0.15 Å outwards. At a charge of 0, one O atom nearby moves 1.5 Å, and then has 2 O at 1.46 Å. At a charge of +1, with one unpaired electron and 82% of the atoms' spin on three O, one O atom nearby moves 1.5 Å towards the site, and then has 2 O at 1.36 Å. At a charge of +2, one O atom nearby moves 1.7 Å, and then has 2 O at 1.38 to 1.56 Å, while one other O atom moves 1.1 Å, and 4 atoms have between them formed 3 O–O bonds of 1.38 to 1.56 Å.", "At a charge of −2 it can rearrange, but the best such structure that was found misses being stable by 0.62 eV where it comes nearest: one O atom nearby moves 1.1 Å, and then has 1 O at 1.49 Å.", "Formation energy, not settled: 2.98 eV with the Fermi level in mid-gap (3.18 eV at the valence-band top and −3.60 eV at the conduction-band bottom), under the conditions of growth that favour the defect most, with a chemical potential, counted from the element at 0 K, of −8.85 eV for Ti, in equilibrium with O₂ gas at 1000 K and 1 bar, solid SrTiO₃ from the Materials Project and solid Sr₄Ti₃O₁₀ from the Materials Project. Under the conditions that favour it least, it costs 8.58 eV more. Where the energy is below zero, the defect would form until it had moved the Fermi level. These energies put the crystal 3 meV per atom above its competing phases of other formulas, which is within the functional's error, so it is taken as level with them, which narrows the chemical potentials' range or fixes them.", "At a charge of 0 the defect can capture an electron from the conduction-band bottom, which frees 1.93 eV. Its luminescence isn't settled, since with the atoms held the charge of −1 didn't stay on the defect, so these numbers are only for information. The atoms then move, by 6.0 amu^½ Å in mass-weighted distance, and give 1.96 eV to phonons, which is more than that, so it gives off no light. By the forces that set off that motion, the phonons' mean energy is 10 meV, and so the Huang–Rhys factor is 199. The two states' parabolas cross 0.00 eV up, which is the classical barrier to capture without light. Any error in HSE06's gap passes into these energies. This capture is at the level (0/−1), 1.36 eV above the valence-band top and 1.93 eV below the conduction-band bottom. That isn't among the levels above, since the state at a charge of −1 misses being stable by 0.17 eV where it comes nearest. In that state, with one unpaired electron and 88% of the atoms' spin on two O, one O atom nearby moves 1.1 Å, and then has 1 O at 1.34 Å."], "on_the_method": {"known_error": "This sort of defect wasn't checked systematically, but donors' levels deeper than 0.1 eV were 0.4 eV from measured ones on average, and anion vacancies' 0.6 eV; formation energies were 0.5 eV off for Schottky and Frenkel pairs, nearly all in halides, and a like calculation of neutral oxygen vacancies was 0.8 eV off."}}, "run_times": {"this_property": ["Our DFT code, r²SCAN single point (25 atoms, 32 k-points): 8 s on 4 vCPUs (AMD EPYC).", "Our DFT code, HSE06 single point with band energies (25 atoms, 36 k-points, bands at 2 k-points): 91 s on 16 vCPUs (AMD EPYC).", "Our DFT code, r²SCAN single point with band energies (25 atoms, 98 k-points, bands at 4 k-points): 14 s on 4 vCPUs (AMD EPYC).", "Our DFT code, r²SCAN DFPT Γ-point phonons, permittivity and Born charges with their ground state (25 atoms, 50 k-points, further k-points of its own for the field's response): 89 s on 16 vCPUs (AMD EPYC).", "pydefect, finite-size charge corrections, 56 runs: 2 to 7 s each on 4 vCPUs, summing to 2.4 min.", "Its runs, timed or not, include those on the perfect crystal, and any on an element, but not those behind its hull of competing phases."]}}